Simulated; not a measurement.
{"formula": "Ag2Al2TeS3", "space_group": "C2", "property": "point defect", "of": {"defect": "Ni on Al's site"}, "method": {"name": "r²SCAN supercell at one k-point, searched from several starting structures in PBEsol, corrected for its size, and set against HSE06's band edges", "program": "VASP 6.6.1, with our DFT code for the band edges and the permittivity, and pydefect 0.10.1 for the correction", "known_error": "Twenty-nine levels of Ti to Cu, nearly all in tetrahedral semiconductors, were 0.2 eV from measured ones on average, but both in gaps of over 3.5 eV were 0.8 too high; formation energies were 0.5 eV off for Schottky and Frenkel pairs, nearly all in halides, and a like calculation of neutral oxygen vacancies was 0.8 eV off."}, "notes": ["Charges from +3 to −3 were calculated, in a supercell of 48 atoms whose images lie 10.7 Å apart. There, at one mean-value k-point, away from Γ, VASP relaxed 34 defect structures with PBEsol, and then, with r²SCAN, the best at each charge that the defect held. A relaxation stops, often at its first step in the second functional, once it is predicted to gain under 4 meV more in the first or 8 meV in the second, and that gain is counted. One that runs out of steps may have up to 50 meV left. The size correction (after Kumagai and Oba) uses a static permittivity of 8.0 to 8.7 by axis.", "Where Ni has a partly filled d or f shell, its levels are less sure, since r²SCAN misplaces such a shell.", "The remaining notes are on the crystal's structure and ground state.", "r²SCAN puts Cu's and Ag's filled d levels too high, so such a compound's gap is typically 0.6 to 1.1 eV too narrow, and can close."], "caution": "Some of these results are doubtful; see the notes after them.", "structure": {"cell": {"a": 12.043, "b": 5.796, "c": 6.028, "beta": 117.45}, "sites": [["Ag", "4c", 0.1412, 0, 0.8708], ["Al", "4c", 0.1313, 0.544, 0.3967], ["Te", "2a", 0, 0.3008, 0], ["S", "2b", 0, 0.7446, 0.5], ["S", "4c", 0.2496, 0.2874, 0.6989]], "relaxed_in": "r²SCAN", "starting_structure": "a calculated one from the Open Quantum Materials Database"}, "values": {"host_band_gap_eV": 2.6, "stable_charges": [0, -1], "further_charges_may_be_stable": true, "transition_levels": [{"charges": "0/-1", "above_valence_band_eV": 1.05, "below_conduction_band_eV": 1.55}], "formation_energy_with_fermi_level_at_valence_band_top_eV": {"0": 1.33, "-1": 2.38, "-2": 5.1}, "formation_energy_with_fermi_level_in_mid_gap_eV": 1.08, "growth_for_these_energies": {"favours_the_defect": "most", "chemical_potentials_from_elements_at_0_K_eV": {"Ni": -0.19, "Al": -1.59}, "in_equilibrium_with": ["the phases into which the crystal would decompose, in its place", "solid Ag₂Te from our own calculations", "solid Al₂S₃ from the Materials Project", "solid Ni₃Te₄ (structure by analogy)", "solid NiTe₂ from the Materials Project", "solid AgAlS₂ from the Materials Project"]}, "unpaired_electrons": {"0": 3, "-1": 2}, "capture_of_a_carrier": {"charge_before": 0, "captures": "electron", "zero_phonon_line_eV": 1.55, "relaxation_energy_eV": 0.21, "mean_phonon_energy_meV": 33, "huang_rhys_factor": 6.4, "classical_barrier_to_nonradiative_capture_eV": 2.12, "emission_peak_if_radiative_eV": 1.34, "emission_width_at_300_K_eV": 0.26}}, "ground_state": {"method": "r²SCAN", "program": "our DFT code", "energy_above_hull_meV_per_atom": 49, "magnetic_order": "none"}, "notes_on_the_results": {"notes": ["Aligned by the mean electrostatic potential, HSE06's valence-band top lies 0.45 eV below r²SCAN's, and its conduction-band bottom 0.09 eV above r²SCAN's, whose gap is 2.06 eV with the supercell's settings. These values leave out spin–orbit coupling, which narrows the ground state's gap by 0.05 eV. Unless it is said below, a deep level stays put while those edges move, so its depth changes by that edge's shift.", "At a charge of −1, with two unpaired electrons and 77% of the atoms' spin on one Ni, it has 3 S at 2.24 to 2.28 Å and 1 Te at 2.62 Å, where Al had 3 S at 2.27 Å and 1 Te at 2.59 Å. At a charge of 0, with three unpaired electrons and 57% of the atoms' spin on one Ni, it has 3 S at 2.23 Å and 1 Te at 2.56 Å, where Al had 3 S at 2.27 Å and 1 Te at 2.59 Å. At a charge of +3, it has 3 S at 2.18 Å and 1 Te at 2.51 Å, where Al had 3 S at 2.27 Å and 1 Te at 2.59 Å.", "These energies put the crystal 49 meV per atom above its competing phases of other formulas, so it is taken as level with them, which narrows the chemical potentials' range or fixes them.", "At a charge of 0 the defect can capture an electron from the conduction-band bottom, which frees 1.55 eV. The atoms then move, by 2.5 amu^½ Å in mass-weighted distance, and give 0.21 eV to phonons, so the emission peaks at 1.34 eV. Of that relaxation, 0.09 eV is the correction for the cell's size, mostly for the ions' polarisation beyond it. The motion and its forces are only those within the cell. By the forces that set off that motion, the phonons' mean energy is 33 meV, and so the Huang–Rhys factor is 6.4. That makes the band 0.20 eV wide at half its height in the cold, and 0.26 eV at 300 K. The two states' parabolas cross 2.1 eV up, which is the classical barrier to capture without light. Any error in HSE06's gap passes into these energies. Stiff modes rule the phonons' mean energy, so the Huang–Rhys factor is a lower bound. This isn't the light of a transition within Ni's own d or f shells, which wasn't calculated. In our tests in GaN, this method's emission peaks were 0.15 to 0.9 eV too low.", "The energy at a charge of +3 turns on whether one of its orbitals shifts with a band edge from r²SCAN to HSE06, so neither that nor its levels are settled. The charge +2 misses being stable by 0.51 eV. But its hole is taken to move with the valence-band top from r²SCAN to HSE06, which adds 0.91 eV, while those at +3 aren't, in much the same structure. So it may be stable, and its energy and levels aren't settled. Whether a charge more positive than 0 is stable isn't known, since that turns on an energy that this method can't give.", "These numbers aren't settled, and are only for information. With the Fermi level at the valence-band top, the formation energy came out at 1.21 eV at a charge of +3, 1.77 eV at +2 and 1.39 eV at +1. Counted from the valence-band top, the runs put the level (+3/0) at 0.04 eV.", "With the Fermi level at the valence-band top, the formation energy is 8.93 eV at a charge of −3. By these runs that charge is never stable, and in a larger cell the defect may not keep it.", "With the Fermi level less than 0.22 eV below the conduction-band bottom its energy is below zero, so it would form until it had pushed the Fermi level back.", "Only the nearest neighbours are listed, so longer bonds may be left out. HSE06 often makes so wide a gap too narrow, by a few tenths of an eV or, in the widest, by over 2 eV, so levels may lie further from one edge or both than is given, and one just inside the true gap may be missed. The edges' error also passes into the formation energies of charged states, and of those with a shallow or localised carrier."]}, "run_times": {"this_property": ["Our DFT code, r²SCAN single point (8 atoms, 60 k-points): 9 s on 4 vCPUs (AMD EPYC).", "Our DFT code, HSE06 single point with band energies (8 atoms, 60 k-points, bands at 3 k-points): 64 s on 16 vCPUs (AMD EPYC).", "Our DFT code, r²SCAN single point with band energies (8 atoms, 5×5×5 k-mesh, bands at 4 k-points): 18 s on 4 vCPUs (AMD EPYC).", "Our DFT code, r²SCAN DFPT Γ-point phonons, permittivity and Born charges with their ground state (8 atoms, 96 k-points, further k-points of its own for the field's response): 30 s on 16 vCPUs (AMD EPYC).", "pydefect, finite-size charge corrections, 41 runs: 2 to 3 s each on 4 vCPUs, summing to 98 s.", "Its runs, timed or not, include those on the perfect crystal, and any on an element, but not those behind its hull of competing phases."]}}